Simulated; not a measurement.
{"formula": "TiFeIr2", "space_group": "P4/mmm", "property": "electric field gradients and quadrupole couplings", "method": {"name": "r²SCAN", "program": "dft", "known_error": "These runs use the DFT code's usual PAW data, as the ground state did."}, "notes": ["The gradients are for atoms at rest. Vzz is the tensor's principal value of largest size. A coupling is the size of eQVzz/h, for the isotope's tabulated quadrupole moment Q (Stone, IAEA, INDC(NDS)-0833, 2021).", "Spin–orbit coupling is left out, which can move the gradients at and beside Ir. In our tests it moved some heavy elements' by next to nothing, and Bi's in Bi₂Se₃ by over half.", "The gradients are those of the magnetic state, whose order, uneven filling of the orbitals or slight distortion can give a site a gradient or an asymmetry that the structure's symmetry forbids. Where it makes a site's atoms differ, the largest is given. An NQR line leaves out the hyperfine field of that order, which would split it.", "The remaining notes are on the crystal's structure and ground state.", "r²SCAN puts the magnetic metals Cr, Fe and Co too low in energy beside many of their compounds, so one that has been made can seem unstable, most of all where that element is among its competing phases.", "r²SCAN can give a metal moments that are too large, or that the real one lacks, and can choose the wrong order."], "caution": "Some of these results are doubtful; see the notes after them.", "structure": {"cell": {"a": 4.007, "c": 3.475}, "sites": [["Ti", "1a", 0, 0, 0], ["Fe", "1c", 0.5, 0.5, 0], ["Ir", "2e", 0, 0.5, 0.5]], "relaxed_in": "r²SCAN", "starting_structure": "a calculated one from the Alexandria database"}, "values": {"sites": {"Ti": {"Vzz_1e21_V_per_m2": -1.22, "asymmetry": 0.0, "isotope": "49Ti", "quadrupole_coupling_size_MHz": 7.26, "highest_NQR_line_MHz": 1.56}, "Fe": {"Vzz_1e21_V_per_m2": 2.26, "asymmetry": 0.0}, "Ir": {"Vzz_1e21_V_per_m2": 16.7, "asymmetry": 0.47, "Vzz_axis": "along c", "isotope": "191Ir", "quadrupole_coupling_size_MHz": 329, "highest_NQR_line_MHz": 170}}}, "ground_state": {"method": "r²SCAN", "program": "dft", "energy_above_hull_meV_per_atom": 11, "magnetic_order": "antiferromagnetic"}, "notes_on_the_results": {"notes": ["By Löwdin's projections in the DFT code, Ir's d orbitals hold 8.05 electrons, and dxy + dx²−y² − (dxz + dyz)/2 − dz² is −0.07, with z along the axis of Vzz. These counts move charge from anions to cations, so they compare only between sites with like neighbours, and to about 0.03 electron. A positive imbalance makes Vzz more positive, but uneven p orbitals, which aren't counted, often outweigh it.", "The gradient at Ir is less sure than the known error says.", "At Ti and Fe, a coarser mesh of k-points may change the gradient by up to a quarter, or by 0.04 × 10²¹ V/m² where it is small."]}, "run_times": {"this_property": ["r²SCAN single point with electric field gradients (8 atoms, 3,400 k-points, spin-polarised): 60 s on 16 vCPUs (Intel Xeon).", "r²SCAN single point with electric field gradients on a coarser k-mesh as a check (8 atoms, 1,664 k-points, spin-polarised): 3.0 min on 4 vCPUs (Intel Xeon).", "r²SCAN single point (8 atoms, 720 k-points, spin-polarised): 74 s on 4 vCPUs (AMD EPYC).", "Together these used 33 vCPU-minutes."]}}